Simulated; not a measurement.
{"formula": "MgRhCu2", "space_group": "P4/mmm", "property": "electric field gradients and quadrupole couplings", "method": {"name": "r²SCAN", "program": "dft", "known_error": "In our tests on 74 crystals, 83 quadrupole couplings of various elements lay typically 10% from the measured ones, and within 25% four times in five, though small ones can be far off."}, "notes": ["The gradients are for atoms at rest. Vzz is the tensor's principal value of largest size. A coupling is the size of eQVzz/h, for the isotope's tabulated quadrupole moment Q (Stone, IAEA, INDC(NDS)-0833, 2021)."], "caution": "Some of these results are doubtful; see the notes after them.", "structure": {"cell": {"a": 3.702, "c": 3.861}, "sites": [["Mg", "1a", 0, 0, 0], ["Rh", "1c", 0.5, 0.5, 0], ["Cu", "2e", 0, 0.5, 0.5]], "relaxed_in": "r²SCAN", "starting_structure": "a calculated one from the Alexandria database"}, "values": {"sites": {"Mg": {"Vzz_1e21_V_per_m2": 1.33, "asymmetry": 0.0, "isotope": "25Mg", "quadrupole_coupling_size_MHz": 6.42, "highest_NQR_line_MHz": 1.93}, "Rh": {"Vzz_1e21_V_per_m2": -3.78, "asymmetry": 0.0}, "Cu": {"Vzz_1e21_V_per_m2": 5.06, "asymmetry": 0.19, "Vzz_axis": "at right angles to c", "isotope": "63Cu", "quadrupole_coupling_size_MHz": 26.9, "highest_NQR_line_MHz": 13.5}}}, "ground_state": {"method": "r²SCAN", "program": "dft", "energy_above_hull_meV_per_atom": 46, "magnetic_order": "none"}, "notes_on_the_results": {"notes": ["By Löwdin's projections, Cu's d orbitals hold 9.80 electrons, and dxy + dx²−y² − (dxz + dyz)/2 − dz² is −0.02, with z along the axis of Vzz. These counts move charge from anions to cations, so they compare only between sites with like neighbours, and to about 0.03 electron. A positive imbalance makes Vzz more positive, but uneven p orbitals, which aren't counted, often outweigh it.", "At Mg and Rh, a coarser mesh of k-points may change the gradient by up to a quarter, or by 0.04 × 10²¹ V/m² where it is small."]}, "run_times": {"this_property": ["r²SCAN single point with electric field gradients (4 atoms, 18,000 k-points): 16 s on 16 vCPUs (AMD EPYC).", "r²SCAN single point with electric field gradients (4 atoms, 7,168 k-points): 24 s on 4 vCPUs (AMD EPYC).", "r²SCAN single point (4 atoms, 3,888 k-points): 16 s on 4 vCPUs (AMD EPYC).", "Together these used 6.9 vCPU-minutes."]}}